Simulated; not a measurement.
{"formula": "C13H18N2O4", "space_group": "Cc", "property": "orbital make-up of the electronic states", "method": {"name": "r²SCAN+rVV10, with Löwdin's projections of the states", "program": "our DFT code", "known_error": "In our tests on 61 crystals, our DFT code and VASP agreed within 0.05 eV on a centre and 1 point on a share nine times in ten, but another choice of orbitals often changes a share by 10 to 60% of itself, and typically moves a centre by 0.1 eV, or by 0.3 for an early metal's d and 0.7 for a metal's p."}, "notes": ["Our DFT code projects the states on free atoms' orbitals, made orthogonal by Löwdin's method, and our own script averages over energy, so counts and shares are approximate.", "A shell's centre is the mean energy of the middle 80% of its filled states, over all its element's atoms, and its marks are the means around their 10% and 90% points. Its count includes its share of the bonds, so a formally empty shell has one too.", "Energies are from the valence-band top, and states are counted down to −12 eV. A shell may have gaps between its marks, so its centre is a mean and needn't be a level. Weight in a distant band can pull a mark far out, and the centre too.", "The shares of the highest filled and the lowest empty state are means over any states that are degenerate with them. Those within 0.3 eV can differ, since a flatter band nearby can outweigh that state.", "The rest of the states lies in shells that aren't named, such as most elements' outer s, or in no orbital, as between the atoms.", "The remaining notes are on the crystal's structure and ground state.", "In a crystal of molecules, the gap in r²SCAN+rVV10 was typically 35 to 45% narrower than by G₀W₀ in our tests."], "caution": "Some of these results are doubtful; see the notes after them.", "values": {"filled_shells": {"C 2p": {"electrons_per_atom": 2.8, "centre_eV": -4.72, "lower_mark_eV": -9.2, "upper_mark_eV": -1.0}, "H 1s": {"electrons_per_atom": 0.6, "centre_eV": -6.06, "lower_mark_eV": -9.7, "upper_mark_eV": -3.2}, "O 2p": {"electrons_per_atom": 4.9, "centre_eV": -3.45, "lower_mark_eV": -7.7, "upper_mark_eV": -0.9}, "N 2p": {"electrons_per_atom": 3.9, "centre_eV": -5.83, "lower_mark_eV": -10.5, "upper_mark_eV": -0.7}}, "shares_within_0.3_eV_of_the_valence_band_top_percent": {"C 2p": 56, "N 2p": 41, "O 2p": 1, "the rest": 1}, "shares_within_0.3_eV_of_the_conduction_band_bottom_percent": {"C 2p": 76, "N 2p": 17, "O 2p": 1, "H 1s": 1, "the rest": 5}, "shares_of_the_highest_filled_state_percent": {"C 2p": 59, "N 2p": 37, "O 2p": 2, "H 1s": 1, "the rest": 1}, "shares_of_the_lowest_empty_state_percent": {"C 2p": 75, "N 2p": 17, "O 2p": 1, "H 1s": 1, "the rest": 6}}, "structure": {"cell": {"a": 11.342, "b": 12.901, "c": 8.939, "beta": 96.65}, "sites": [["C", "4a", 0, 0.0426, 0], ["C", "4a", -0.0031, 0.2457, 0.107], ["C", "4a", 0.0507, 0.1236, 0.9235], ["C", "4a", 0.0488, 0.2237, 0.9741], ["C", "4a", 0.1918, 0.1784, 0.5881], ["C", "4a", 0.2388, 0.1881, 0.4387], ["C", "4a", 0.2396, 0.2843, 0.3673], ["C", "4a", 0.2826, 0.2944, 0.2291], ["C", "4a", 0.2834, 0.1021, 0.3684], ["C", "4a", 0.3267, 0.2085, 0.1588], ["C", "4a", 0.3271, 0.1122, 0.2304], ["C", "4a", 0.3713, 0.2185, 0.0087], ["C", "4a", 0.4504, 0.4335, 0.6277], ["H", "4a", 0.0278, 0.4014, 0.1178], ["H", "4a", 0.0253, 0.433, 0.5303], ["H", "4a", 0.0912, 0.1067, 0.8224], ["H", "4a", 0.0858, 0.2872, 0.9153], ["H", "4a", 0.0955, 0.1897, 0.5759], ["H", "4a", 0.1337, 0.456, 0.6572], ["H", "4a", 0.1654, 0.4765, 0.9132], ["H", "4a", 0.2114, 0.1021, 0.6375], ["H", "4a", 0.206, 0.3519, 0.4207], ["H", "4a", 0.23, 0.2373, 0.6675], ["H", "4a", 0.2594, 0.3937, 0.8821], ["H", "4a", 0.281, 0.3694, 0.1743], ["H", "4a", 0.2861, 0.0268, 0.4232], ["H", "4a", 0.3618, 0.0452, 0.1769], ["H", "4a", 0.408, 0.4895, 0.6941], ["H", "4a", 0.4172, 0.3197, 0.7819], ["H", "4a", 0.4585, 0.1515, 0.7682], ["H", "4a", 0.4987, 0.4633, 0.9609], ["O", "4a", 0.0925, 0.4798, 0.5599], ["O", "4a", 0.205, 0.4452, 0.8322], ["O", "4a", 0.3679, 0.3073, 0.9468], ["O", "4a", 0.4107, 0.139, 0.9495], ["N", "4a", -0.0104, 0.3395, 0.1653], ["N", "4a", 0.4511, 0.335, 0.6792]], "relaxed_in": "r²SCAN+rVV10", "starting_structure": "a measured one from the Crystallography Open Database"}, "ground_state": {"method": "r²SCAN+rVV10", "program": "our DFT code", "energy_above_hull_meV_per_atom": 116, "magnetic_order": "none"}, "notes_on_the_results": {"notes": ["What a shell has below the lowest energy that is counted, as in the 2s bands of N, O and F, is left out, so its count can be short. That limit may run through a band here, so the marks and centres of N 2p may depend on it.", "The remaining notes are on the crystal's structure and ground state.", "Its volume ends 9% smaller and its cell's a ends 7% shorter than in the measured structure from which it began. The calculation leaves out thermal and zero-point expansion."]}, "run_times": {"this_property": ["Our DFT code, r²SCAN+rVV10 single point with density of states (74 atoms, 3×3×3 k-mesh, 7×7×7 k-mesh for the density of states): 5.6 min on 16 vCPUs (Intel Xeon)."]}}